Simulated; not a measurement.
{"formula": "Cs2PdCl2F2", "space_group": "Cmmm", "property": "band gap", "method": {"name": "HSE06, without phonons or spin–orbit coupling, but for the values that name the coupling", "program": "dft", "known_error": "We have no test on such crystals, and in our tests on nine compounds of Pd, Pt or Ir without moments, none an oxide, fluoride or chloride, HSE06 missed the measured gap by 0.3 eV on average, either way."}, "notes": ["If this gap lies between the filled and the empty d levels of Pd, excitations within that shell can absorb light far below it.", "Coordinates of k are in the reciprocal axes of the conventional cell."], "structure": {"cell": {"a": 8.235, "b": 11.011, "c": 4.189}, "sites": [["Cs", "4e", 0.25, 0.25, 0], ["Pd", "2c", 0.5, 0, 0.5], ["Cl", "4h", 0.2191, 0, 0.5], ["F", "4j", 0, 0.3203, 0.5]], "relaxed_in": "r²SCAN+rVV10", "starting_structure": "a calculated one, made by putting other elements into a structure from the Materials Project or the Crystallography Open Database and relaxing it with the learned potential PET-OMat"}, "values": {"band_gap_eV": 3.47, "gap_type": "indirect, but nearly direct", "valence_top_at": "zone-boundary point k = (0, 1, 0)", "conduction_bottom_at": "zone-boundary point k = (0, 1, 0.5)", "least_direct_gap_eV": 3.49, "least_direct_gap_at": "zone-boundary point k = (0, 1, 0)", "band_gap_with_spin_orbit_eV": 3.42}, "ground_state": {"method": "r²SCAN+rVV10", "program": "dft", "energy_above_hull_meV_per_atom": 2, "band_gap_eV": 1.98, "magnetic_order": "none"}, "notes_on_the_results": {"notes": ["The gap with spin–orbit coupling is HSE06's, less the 0.05 eV that the coupling takes from the gap in r²SCAN on this structure."]}, "run_times": {"this_property": ["HSE06 single point with band energies (7 atoms, 54 k-points, bands at 6 k-points): 9 s on 16 vCPUs (AMD EPYC).", "r²SCAN single point, 2 runs (7 atoms): 8 s (54 k-points) and 15 s (224 k-points) on 4 vCPUs (Intel Xeon).", "r²SCAN single point with band energies, 3 runs (7 atoms, 54 k-points): from 6 s (bands at 24 k-points) to 14 s (bands at 77 k-points) on 4 vCPUs (Intel Xeon), summing to 31 s.", "r²SCAN+SOC single point with band energies (7 atoms, 54 k-points, with a search for the band edges over many further k-points): 8 s on 16 vCPUs (AMD EPYC).", "Together these used 8.1 vCPU-minutes.", "Of these, the runs added for a study of the band edges with spin–orbit coupling (methods run: r²SCAN, r²SCAN+SOC) used 5.7 vCPU-minutes.", "A calculation may also rest on runs that weren't added for it."]}}